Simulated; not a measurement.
{"formula": "Pb2CoWO6", "space_group": "C2/m", "property": "electronic permittivity and Born charges", "method": {"name": "HSE06 perturbation theory, with the ions held, on the structure from r²SCAN+U (U = 2.3 eV on Co and 3 eV on W), in its magnetic order", "program": "dft", "known_error": "In our tests of HSE06 on 15 magnetic insulators, beside four in which it gave no value or didn't finish, the electronic permittivity was typically 6% from the measured one, and no crystal's mean error was much over 10%, except in two compounds of Eu, whose values were 20 and 51% too high."}, "notes": ["The indices and the reflectance, at normal incidence, hold well below the gap and above the vibrations, and the polarisability is by Clausius and Mossotti's relation. A single permittivity is a mean over directions, and the single index and the reflectance follow from the mean electronic permittivity. The principal indices are listed lowest first, and the birefringence is their spread.", "Tensors have x along a and y in the plane of a and b, and a Born tensor is that of the atom at its site's listed position, with a row for each direction of the field. An element's sites are numbered in the structure's order.", "The structure's stability wasn't tested in HSE06.", "The values leave out spin–orbit coupling.", "The remaining notes are on the crystal's structure and ground state.", "In our tests on oxides, the gap in r²SCAN with a U missed measured ones by 0.5 eV on average, and was about as often too wide as too narrow.", "r²SCAN+U can choose the wrong magnetic order, or give one to a crystal that really has none."], "caution": "Some of these results are doubtful; see the notes after them.", "structure": {"cell": {"a": 9.746, "b": 5.647, "c": 5.71, "beta": 125.49}, "sites": [["Pb", "4i", 0.25, 0, 0.7391], ["Co", "2a", 0, 0, 0], ["W", "2d", 0, 0.5, 0.5], ["O", "4i", 0.2623, 0, 0.2042], ["O", "8j", 0.034, 0.2596, 0.2976]], "relaxed_in": "r²SCAN+U (U = 2.3 eV on Co and 3 eV on W)", "starting_structure": "a calculated one from the Materials Project"}, "values": {"electronic_permittivity": 6.0, "refractive_index": 2.45, "principal_refractive_indices": [2.422, 2.438, 2.488], "birefringence": 0.066, "reflectance_below_the_gap": 0.177, "electronic_polarisability_Å3_per_formula_unit": 19.1, "electronic_permittivity_tensor": [[6.18, 0, -0.05], [0, 5.94, 0], [-0.05, 0, 5.87]], "born_charges_e": [{"site": "Pb", "mean": 3.69, "tensor": [[3.69, 0, 0.02], [0, 3.75, 0], [-0.36, 0, 3.63]]}, {"site": "Co", "mean": 2.88, "tensor": [[2.92, 0, -0.12], [0, 2.77, 0], [0.12, 0, 2.94]]}, {"site": "W", "mean": 7.5, "tensor": [[8.01, 0, -0.88], [0, 7.32, 0], [0.86, 0, 7.16]]}, {"site": "O1", "mean": -2.93, "tensor": [[-3.14, 0, -0.94], [0, -2.04, 0], [-1.14, 0, -3.62]]}, {"site": "O2", "mean": -2.97, "tensor": [[-3.01, 0.92, 0.71], [0.78, -3.37, -0.55], [0.51, -0.56, -2.53]]}]}, "ground_state": {"method": "r²SCAN+U", "program": "dft", "energy_above_hull_meV_per_atom": 19, "magnetic_order": "antiferromagnetic"}, "notes_on_the_results": {"notes": ["Those differ slightly, which adds to the error of any difference between the runs, and can by itself fail a check.", "The field's k-mesh was a little too coarse. So HSE06's response is corrected by half of the change that PBEsol+U shows from that mesh to a converged one, since HSE06's electronic permittivity changed by about that share in our tests. Uncorrected, the mean electronic permittivity is 5.92."]}, "run_times": {"this_property": ["HSE06 single point (20 atoms, 24 k-points, spin-polarised): 5.8 min on 16 vCPUs (AMD EPYC).", "HSE06 DFPT permittivity and Born charges with their ground state (20 atoms, 24 k-points, spin-polarised): 29 min on 32 vCPUs (AMD EPYC).", "PBEsol+U single point, 5 runs (20 atoms, spin-polarised): from 9 s (24 k-points, light settings) to 39 s (192 k-points) on 4 vCPUs, summing to 1.8 min.", "PBEsol+U search for the lowest filling of the orbitals, 2 runs (20 atoms, 15 k-points, spin-polarised, light settings): 7 s to 2.5 min each on 4 vCPUs (AMD EPYC).", "PBEsol+U single point with band energies (20 atoms, 192 k-points, bands at 88 k-points, spin-polarised): 4 s on one H100 GPU.", "PBEsol+U single point with band energies, 2 runs (20 atoms, 192 k-points, spin-polarised): 39 s (bands at 27 k-points) and 41 s (bands at 15 k-points) on 4 vCPUs.", "PBEsol+U DFPT permittivity and Born charges with their ground state (20 atoms, 24 k-points, spin-polarised): 13 min on 4 vCPUs (Intel Xeon 6975P-C).", "PBEsol+U DFPT permittivity and Born charges with their ground state (20 atoms, 64 k-points, further k-points of its own for the field's response, spin-polarised): 97 s on 16 vCPUs (AMD EPYC).", "Together these used 19 vCPU-hours and 4 s of an H100."]}}